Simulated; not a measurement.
{"formula": "Hf3NiRh2Al3", "space_group": "P-62m", "property": "electric field gradients and quadrupole couplings", "method": {"name": "r²SCAN", "program": "our DFT code", "known_error": "In our tests on 74 crystals, 83 quadrupole couplings of various elements lay typically 10% from the measured ones, and within 25% four times in five, though small ones can be far off."}, "notes": ["The gradients are for atoms at rest. Vzz is the tensor's principal value of largest size. A coupling is the size of eQVzz/h, for the isotope's tabulated quadrupole moment Q (Stone, IAEA, INDC(NDS)-0833, 2021).", "Spin–orbit coupling is left out, which can move the gradients at and beside Hf. In our tests it moved some heavy elements' by next to nothing, and Bi's in Bi₂Se₃ by over half.", "The gradient at Ni is less sure than the known error says. In our repeats of gradients over 0.3 × 10²¹ V/m² that passed our other checks, our DFT code's and VASP's sizes differed by over a quarter at 17 of 48 sites of Ni and 12 of 44 of Ir, against 4% of all others."], "caution": "Some of these results are doubtful; see the notes after them.", "values": {"sites": {"Hf": {"Vzz_1e21_V_per_m2": 13.5, "asymmetry": 0.18, "isotope": "177Hf", "quadrupole_coupling_size_MHz": 1096, "highest_NQR_line_MHz": 234}, "Ni": {"Vzz_1e21_V_per_m2": 3.56, "asymmetry": 0.0, "isotope": "61Ni", "quadrupole_coupling_size_MHz": 13.9, "highest_NQR_line_MHz": 6.96}, "Rh": {"Vzz_1e21_V_per_m2": 16.5, "asymmetry": 0.0}, "Al": {"Vzz_1e21_V_per_m2": 1.05, "asymmetry": 0.6, "Vzz_axis": "along c", "isotope": "27Al", "quadrupole_coupling_size_MHz": 3.7, "highest_NQR_line_MHz": 1.05}}}, "structure": {"cell": {"a": 7.132, "c": 3.339}, "sites": [["Hf", "3f", 0.4016, 0, 0], ["Ni", "1a", 0, 0, 0], ["Rh", "2d", "1/3", "2/3", 0.5], ["Al", "3g", 0.7513, 0, 0.5]], "relaxed_in": "r²SCAN", "starting_structure": "a calculated one from the Open Quantum Materials Database"}, "ground_state": {"method": "r²SCAN", "program": "our DFT code", "energy_above_hull_meV_per_atom": 0, "magnetic_order": "none"}, "notes_on_the_results": {"notes": ["By Löwdin's projections, Al's p orbital along the axis of Vzz holds 0.79 electrons, and the two across it 0.86 each on average. These counts move charge from anions to cations, so they compare only between sites with like neighbours, and to about 0.03 electron. In our tests an imbalance of under 0.2 electron followed the gradient poorly.", "At Hf, Ni and Rh, a coarser mesh of k-points may change the gradient by up to a quarter, or by 0.04 × 10²¹ V/m² where it is small."]}, "run_times": {"this_property": ["Our DFT code, r²SCAN single point with electric field gradients (9 atoms, 3,456 k-points): 26 s on 16 vCPUs (AMD EPYC).", "Our DFT code, r²SCAN single point with electric field gradients (9 atoms, 1,539 k-points): 47 s on 4 vCPUs (AMD EPYC).", "Our DFT code, r²SCAN single point (9 atoms, 686 k-points): 33 s on 4 vCPUs (AMD EPYC).", "Together these used 12 vCPU-minutes."]}}